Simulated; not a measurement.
{"formula": "ZnRu(NH3)4(NO)(OH)Cl4", "space_group": "Cmc2_1", "property": "Mössbauer parameters", "of": {"nucleus": "99Ru"}, "method": {"name": "r²SCAN+rVV10", "program": "dft", "known_error": "In our tests its isomer shifts missed 11 measured ones by 0.06 mm/s on average, of a range of 1.9."}, "notes": ["The parameters are for atoms at rest. Velocities are for the γ ray of 89.4 keV. The coupling is eQVzz, for the excited level's tabulated quadrupole moment Q of +231 mb (Stone, IAEA, INDC(NDS)-0833, 2021).", "The isomer shift is against Ru metal, from the density at the nucleus by a straight line that is fitted to the measured shifts of 11 sites. Four of those are complex ions, which we calculated in salts of our own choice. We haven't compared this nucleus's calculated couplings with measured ones.", "The remaining notes are on the crystal's structure and ground state.", "In a crystal of molecules, the gap in r²SCAN+rVV10 was typically 35 to 45% narrower than by G₀W₀ in our tests."], "structure": {"cell": {"a": 7.823, "b": 16.209, "c": 9.168}, "sites": [["Zn", "4a", 0, 0.1164, -0.0047], ["Ru", "4a", 0, 0.3889, 0.1103], ["O", "4a", 0, 0.262, 0.3307], ["O", "4a", 0, 0.4825, 0.9724], ["N", "4a", 0, 0.3094, 0.2375], ["N", "8b", 0.1907, 0.4539, 0.2236], ["N", "8b", 0.1936, 0.3382, 0.9757], ["H", "4a", 0, 0.465, 0.5232], ["H", "8b", 0.1481, 0.4783, 0.3205], ["H", "8b", 0.1511, 0.3195, 0.8759], ["H", "8b", 0.2134, 0.1185, 0.458], ["H", "8b", 0.2057, 0.0827, 0.7445], ["H", "8b", 0.2497, 0.2878, 0.0225], ["H", "8b", 0.2335, 0.5022, 0.1621], ["Cl", "4a", 0, 0.0215, 0.4475], ["Cl", "4a", 0, 0.1852, 0.7758], ["Cl", "8b", 0.2511, 0.1468, 0.1024]], "relaxed_in": "r²SCAN+rVV10", "starting_structure": "a calculated one from the Materials Project"}, "values": {"sites": {"Ru": {"isomer_shift_mm_per_s": -0.14, "quadrupole_coupling_mm_per_s": 0.52, "Vzz_1e21_V_per_m2": 6.75, "asymmetry": 0.06, "Vzz_axis": "towards a neighbouring N"}}}, "ground_state": {"method": "r²SCAN+rVV10", "program": "dft", "energy_above_hull_meV_per_atom": 45, "magnetic_order": "none"}, "notes_on_the_results": {"notes": ["By Löwdin's projections, Ru's d orbitals hold 6.54 electrons, and dxy + dx²−y² − (dxz + dyz)/2 − dz² is +0.56, with z along the axis of Vzz. These counts move charge from anions to cations, so they compare only between sites with like neighbours, and to about 0.03 electron. A positive imbalance makes Vzz more positive, but uneven p orbitals, which aren't counted, often outweigh it."]}, "run_times": {"this_property": ["r²SCAN+rVV10 single point with electric field gradients (52 atoms, 72 k-points): 39 s on 16 vCPUs (Intel Xeon).", "r²SCAN+rVV10 single point (52 atoms, 72 k-points): 35 s on 16 vCPUs (AMD EPYC).", "Together these used 20 vCPU-minutes."]}}